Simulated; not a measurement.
{"formula": "Pd9Ga2Te", "space_group": "P4/mmm", "property": "orbital make-up of the electronic states", "method": {"name": "r²SCAN, with Löwdin's projections of the states", "program": "our DFT code", "known_error": "In our tests on 61 crystals, our DFT code and VASP agreed within 0.05 eV on a centre and 1 point on a share nine times in ten, but another choice of orbitals often changes a share by 10 to 60% of itself, and typically moves a centre by 0.1 eV, or by 0.3 for an early metal's d and 0.7 for a metal's p."}, "notes": ["Our DFT code projects the states on free atoms' orbitals, made orthogonal by Löwdin's method, and our own script averages over energy, so counts and shares are approximate.", "A shell's centre is the mean energy of the middle 80% of its filled states, over all its element's atoms, and its marks are the means around their 10% and 90% points. Its count includes its share of the bonds, so a formally empty shell has one too.", "Energies are from the Fermi level, and states are counted down to −12 eV, or −17 for Ga 4s, Ga 4p, Te 5s and Te 5p. A shell may have gaps between its marks, so its centre is a mean and needn't be a level. Weight in a distant band can pull a mark far out, and the centre too.", "Densities of states are of both spins, and are converged to about 5%, except beside narrow peaks and in dips. Those at the Fermi level are averaged over about 0.1 eV, so beside a steep edge they take in its tail.", "The rest of the states lies in shells that aren't named, such as most elements' outer s, or in no orbital, as between the atoms. Most metals' empty p shells aren't projected on, so their neighbours' counts and shares take in part of that weight.", "These states are calculated without spin–orbit coupling, which would split Te 5p."], "structure": {"cell": {"a": 3.958, "c": 11.721}, "sites": [["Pd", "1a", 0, 0, 0], ["Pd", "2e", 0, 0.5, 0.5], ["Pd", "2g", 0, 0, 0.3372], ["Pd", "4i", 0, 0.5, 0.1764], ["Ga", "2h", 0.5, 0.5, 0.3433], ["Te", "1c", 0.5, 0.5, 0]], "relaxed_in": "r²SCAN", "starting_structure": "a calculated one from the Alexandria database"}, "values": {"filled_shells": {"Pd 4d": {"electrons_per_atom": 9.3, "centre_eV": -2.71, "lower_mark_eV": -4.7, "upper_mark_eV": -0.9}, "Ga 4s": {"electrons_per_atom": 1.2, "centre_eV": -6.38, "lower_mark_eV": -8.3, "upper_mark_eV": -0.7}, "Ga 4p": {"electrons_per_atom": 1.9, "centre_eV": -3.81, "lower_mark_eV": -5.8, "upper_mark_eV": -1.4}, "Te 5s": {"electrons_per_atom": 1.8, "centre_eV": -12.42, "lower_mark_eV": -13.7, "upper_mark_eV": -2.8}, "Te 5p": {"electrons_per_atom": 3.7, "centre_eV": -5.55, "lower_mark_eV": -7.1, "upper_mark_eV": -1.6}}, "states_at_the_fermi_level_per_eV_per_atom": 0.66, "mean_states_per_eV_per_atom_in_ranges_from_the_fermi_level": {"−1.5 to 0 eV": 1.19, "−0.3 to 0 eV": 0.9, "0 to 0.3 eV": 0.38, "0 to 1.5 eV": 0.34}, "shares_at_the_fermi_level_percent": {"Pd 4d": 81, "Te 5p": 8, "Ga 4s": 3, "Ga 4p": 2, "Te 5s": 1, "the rest": 6}, "states_at_the_fermi_level_per_eV_per_atom_of_its_element": {"Pd 4d": 0.71, "Ga 4s": 0.13, "Ga 4p": 0.085, "Te 5s": 0.048, "Te 5p": 0.61}}, "ground_state": {"method": "r²SCAN", "program": "our DFT code", "energy_above_hull_meV_per_atom": 59, "magnetic_order": "none"}, "notes_on_the_results": {"notes": ["Within 1.5 eV of the Fermi level the density of states, per eV and atom and averaged over about 0.1 eV, is highest (2.00) at −1.40 eV. Within 1.5 eV of the Fermi level it is lowest (0.26) at +0.30 eV."]}, "run_times": {"this_property": ["Our DFT code, r²SCAN single point with density of states (12 atoms, 243 k-points, 1,734-point k-mesh for the density of states): 18 s on 16 vCPUs (AMD EPYC)."]}}